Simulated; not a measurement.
{"material": "Bi(0001) on LiAlO₂(100) (γ-LiAlO₂ structure)", "family": "metal films on oxides and halides", "design": {"metal": "Bi(0001)", "substrate": "LiAlO2(100)"}, "interface": "Bi(0001) on LiAlO₂(100) (γ-LiAlO₂ structure)", "metal_structure": "α-arsenic", "model": "A clean film on a clean face, at 0 K. It is strained to a common cell with at least six of its atoms to a layer, and never to a smaller one or a multiple of that, even where the two lattices match, so it usually meets the face at many different sites. The work of adhesion is the work to part them, or twice the metal's surface energy if that is less. The contact angle follows from it by the Young–Dupré equation.", "method": "r²SCAN+rVV10 with PAW, in the DFT code. The learned potential PET-MAD searched for the face's reconstruction and the film's placing, and DFT relaxed the lowest that it found, with the ceramic's lower half held and the film's outer layers rigid. There is no dipole correction. The search had left different reconstructions on the slab's top and its underside, and the film was laid on each. The first is the top's, and the second is the underside's, copied to the top. The work is counted from the more stable interface, which is the first, to the lower of the two bare slabs and of the two free films. The structures, the distances and the work before the sides relax are that interface's. The ceramic's surface energy is that of a slab with the lower of those two reconstructions on both sides, by r²SCAN+rVV10, with its own PAW datasets and a smooth cutoff centred on 540 eV. Each material's crystal, the ceramic's surface energy and the metal's were calculated once beforehand, and aren't among this design's timed runs. The crystals are from the DFT code, and a surface energy whose method isn't given above is from the DFT code.", "check_against_measurements": {"summary": "The work of adhesion was compared with published wetting, mostly read at second hand (Harding 1970, Ogino 1973, Li 1992, Gladkikh 2015, and others). Nearly all is of liquid drops, whose works were divided by 0.78, the median ratio of the liquids' measured tensions to the calculated surface energies. On 46 pairs, changes were 0.73 J/m² off, against 0.84 for predicting none, but changes of substrate alone were no better than predicting none, and Fe, Co and Ni on silica came out about 1 J/m² too low. So the least change is supported only for a change of metal. A single contact angle, fitted to all pairs, does better, at 0.60. Pairs that reacted in the laboratory were left out, though some are allowed here, such as Ti on MgO. The angle was not scored, and the height and the barrier are unchecked. Three pairs that were found later, on Y₂O₃ and BaTiO₃, were missed by 0.4 to 0.6 J/m², and leave those figures nearly as they are. Only 16 of the listed crystals were compared, so the rest are unchecked, as are films of Sb, Bi and compounds.", "properties": {"work of adhesion": {"bar": "missed, with an error in a change of 0.73 J/m² where at most 0.45 was allowed, and 73% of signs right where 80% were needed", "least_change_taken_as_resolved": "0.8 J/m²"}}, "failed": {"a work of adhesion's change between two substrates": "an error in a change of 0.68 J/m², against a bar of 0.45 and 0.60 for predicting no change"}}, "warnings": ["There is no spin–orbit coupling, which weakens the bonds of metallic bismuth, and lowers the conduction edge of a compound of lead or bismuth."], "caution": "Some of these results are doubtful; see the notes after them.", "work_of_adhesion_J_per_m2": 0.26, "work_to_part_J_per_m2": 0.26, "work_to_part_before_sides_relax_J_per_m2": 0.27, "work_to_part_by_PET_MAD_J_per_m2": 0.11, "given_back_as_sides_relax_J_per_m2": null, "contact_angle_degrees": 99, "metal_surface_energy_J_per_m2": 0.31, "ceramic_surface_energy_mean_of_both_faces_J_per_m2": 1.15, "first_layer_above_highest_ceramic_atom_angstrom": null, "first_layer_to_nearest_ceramic_atom": null, "in_the_top_angstrom_of_a_cell_of_the_bare_face": "2 Li, 4 O and 2 Al, for the reconstruction under the film", "area_angstrom2": 128.2, "film_principal_strains": [0.0423, -0.007], "angle_as_laid_between_film_shortest_in_plane_bond_and_face_shortest_repeat_degrees": 11.4, "k_mesh": [3, 3, 1], "electron_barrier_with_HSE06_edges_eV": 2.84, "ceramic_HSE06_gap_on_its_mesh_eV": 6.6, "barrier_range_over_the_middle_atoms_eV": 1.44, "barrier_definition": "The bulk's HSE06 conduction edge, lined up on the electrostatic potential at the slab's middle atoms, less the slab's r²SCAN+rVV10 Fermi level. The range is the span of those atoms' line-ups. That span is between single sites of a thin, relaxed slab, and isn't the mean's error. In 173 test designs the innermost atoms alone moved the mean by at most about 0.25 eV.", "crystals": ["LiAlO₂ is indexed in P41212, with a = 5.143 Å, c = 6.233 Å, as DFT relaxed it. It started from the Crystallography Open Database's entry 4002659, which PET-MAD relaxed first.", "Bi is indexed in R-3m, with a = 4.521 Å, c = 12.034 Å, as DFT relaxed it. It started from the Crystallography Open Database's entry 9009658, which PET-MAD relaxed first."], "structure_relaxed_by_PET_MAD": {"cell_angstrom": [[10.285, 6.233, 0.0], [-10.285, 6.233, 0.0], [0.0, 0.0, 32.237]], "elements": ["O", "O", "O", "O", "Al", "Al", "Al", "Al", "Li", "Li", "Li", "Li", "O", "O", "O", "O", "O", "O", "O", "O", "Li", "Li", "Li", "Li", "Al", "Al", "Al", "Al", "O", "O", "O", "O", "O", "O", "O", "O", "Al", "Al", "Al", "Al", "Li", "Li", "Li", "Li", "O", "O", "O", "O", "O", "O", "O", "O", "Li", "Li", "Li", "Li", "Al", "Al", "Al", "Al", "O", "O", "O", "O", "O", "O", "O", "O", "Al", "Al", "Al", "Al", "Li", "Li", "Li", "Li", "O", "O", "O", "O", "O", "O", "O", "O", "Li", "Li", "Li", "Li", "Al", "Al", "Al", "Al", "O", "O", "O", "O", "O", "O", "O", "O", "Al", "Al", "Al", "Al", "Li", "Li", "Li", "Li", "O", "O", "O", "O", "O", "O", "O", "O", "Li", "Li", "Li", "Li", "Al", "Al", "Al", "Al", "O", "O", "O", "O", "Bi", "Bi", "Bi", "Bi", "Bi", "Bi", "Bi", "Bi", "Bi", "Bi", "Bi", "Bi", "Bi", "Bi", "Bi", "Bi", "Bi", "Bi", "Bi", "Bi", "Bi", "Bi", "Bi", "Bi", "Bi", "Bi", "Bi", "Bi", "Bi", "Bi", "Bi", "Bi", "Bi", "Bi", "Bi", "Bi", "Bi", "Bi", "Bi", "Bi", "Bi", "Bi"], "positions_angstrom": [[-1.586, 10.944, 5.5], [3.556, 4.711, 5.5], [-6.729, 4.711, 5.5], [-1.586, 4.711, 5.5], [-3.351, 7.705, 5.856], [1.791, 1.472, 5.856], [1.791, 7.705, 5.856], [6.934, 7.705, 5.856], [6.914, 4.626, 5.553], [1.772, 4.626, 5.553], [1.772, 10.859, 5.553], [-3.371, 4.626, 5.553], [-1.681, 7.628, 5.662], [-6.823, 7.628, 5.662], [3.462, 7.628, 5.662], [-1.681, 1.396, 5.662], [-4.282, 6.294, 5.994], [-9.425, 6.294, 5.994], [0.86, 6.294, 5.994], [6.003, 6.294, 5.994], [-0.928, 9.353, 5.992], [4.214, 3.12, 5.992], [4.214, 9.353, 5.992], [-0.928, 3.12, 5.992], [-0.912, 6.111, 6.153], [-6.055, 6.111, 6.153], [4.23, 6.111, 6.153], [9.373, 6.111, 6.153], [-4.086, 9.188, 6.252], [1.057, 2.955, 6.252], [1.057, 9.188, 6.252], [-4.086, 2.955, 6.252], [9.26, 6.112, 7.959], [4.117, 6.112, 7.959], [-6.168, 6.112, 7.959], [-1.026, 6.112, 7.959], [-4.287, 9.37, 8.02], [0.855, 3.137, 8.02], [0.855, 9.37, 8.02], [-4.287, 3.137, 8.02], [-4.254, 6.19, 8.099], [-9.396, 6.19, 8.099], [0.889, 6.19, 8.099], [6.032, 6.19, 8.099], [-0.87, 9.458, 8.186], [4.273, 3.225, 8.186], [4.273, 9.458, 8.186], [-0.87, 3.225, 8.186], [6.861, 4.545, 8.563], [1.718, 4.545, 8.563], [1.718, 10.778, 8.563], [-3.424, 4.545, 8.563], [-1.612, 7.791, 8.671], [-6.755, 7.791, 8.671], [3.53, 7.791, 8.671], [-1.612, 1.558, 8.671], [-1.671, 10.908, 8.729], [3.472, 4.675, 8.729], [-6.813, 4.675, 8.729], [-1.671, 4.675, 8.729], [-3.638, 7.921, 8.777], [1.504, 1.688, 8.777], [1.504, 7.921, 8.777], [6.647, 7.921, 8.777], [-1.512, 11.067, 10.496], [3.63, 4.832, 10.496], [-6.654, 4.833, 10.496], [-1.513, 4.832, 10.495], [-3.454, 7.847, 10.541], [1.687, 1.615, 10.542], [1.687, 7.85, 10.542], [6.828, 7.85, 10.542], [6.799, 4.66, 10.621], [1.654, 4.659, 10.625], [1.656, 10.894, 10.62], [-3.488, 4.66, 10.623], [-1.714, 7.677, 10.682], [-6.858, 7.676, 10.683], [3.427, 7.678, 10.685], [-1.717, 1.444, 10.689], [-4.25, 6.386, 11.225], [-9.396, 6.385, 11.221], [0.888, 6.388, 11.218], [6.029, 6.388, 11.217], [-0.989, 9.376, 11.368], [4.159, 3.141, 11.363], [4.15, 9.374, 11.371], [-0.991, 3.143, 11.37], [-0.934, 6.257, 11.303], [-6.073, 6.258, 11.305], [4.207, 6.257, 11.305], [9.352, 6.257, 11.308], [-4.086, 9.265, 11.304], [1.049, 3.031, 11.304], [1.06, 9.268, 11.31], [-4.088, 3.034, 11.311], [9.427, 6.216, 13.078], [4.281, 6.214, 13.075], [-6.007, 6.214, 13.072], [-0.865, 6.214, 13.071], [-4.259, 9.349, 13.106], [0.883, 3.117, 13.105], [0.883, 9.348, 13.111], [-4.26, 3.117, 13.113], [-6.819, 7.837, 13.738], [-1.676, 1.598, 13.739], [-1.682, 7.833, 13.738], [3.462, 7.824, 13.748], [-0.828, 9.359, 13.3], [4.316, 3.127, 13.292], [4.315, 9.352, 13.312], [-0.827, 3.126, 13.308], [6.741, 4.705, 13.518], [1.594, 4.704, 13.518], [1.594, 10.936, 13.536], [-3.551, 4.703, 13.544], [-1.687, 10.872, 13.75], [3.451, 4.635, 13.742], [-6.833, 4.637, 13.734], [-1.69, 4.639, 13.761], [6.059, 6.256, 13.137], [0.913, 6.257, 13.142], [-9.366, 6.257, 13.144], [-4.228, 6.257, 13.154], [-3.556, 7.786, 13.648], [1.591, 1.553, 13.64], [1.586, 7.782, 13.646], [6.731, 7.782, 13.644], [0.324, 13.753, 16.94], [6.197, 8.452, 16.955], [4.747, 12.89, 17.004], [13.565, 11.087, 17.015], [9.14, 11.977, 17.008], [7.688, 16.423, 16.997], [1.802, 9.317, 16.974], [2.255, 11.974, 18.536], [-2.14, 12.871, 18.522], [6.672, 11.075, 18.557], [5.227, 15.533, 18.567], [11.086, 10.16, 18.533], [9.637, 14.635, 18.553], [3.75, 7.529, 18.541], [-0.263, 10.909, 21.113], [5.614, 5.567, 21.113], [4.145, 10.019, 21.113], [2.675, 14.471, 21.113], [8.553, 9.129, 21.113], [7.084, 13.581, 21.113], [11.492, 12.69, 21.113], [0.226, 13.581, 22.726], [6.104, 8.238, 22.726], [4.635, 12.69, 22.726], [13.451, 10.91, 22.726], [9.043, 11.8, 22.726], [7.573, 16.252, 22.726], [1.696, 9.129, 22.726], [2.186, 11.8, 25.124], [-2.222, 12.69, 25.124], [6.594, 10.909, 25.124], [5.124, 15.362, 25.124], [11.002, 10.019, 25.124], [9.532, 14.471, 25.124], [3.655, 7.348, 25.124], [-0.263, 10.909, 26.737], [5.614, 5.567, 26.737], [4.145, 10.019, 26.737], [2.675, 14.471, 26.737], [8.553, 9.129, 26.737], [7.084, 13.581, 26.737], [11.492, 12.69, 26.737]]}, "structure_relaxed_by_DFT": {"cell_angstrom": [[10.285, 6.233, 0.0], [-10.285, 6.233, 0.0], [0.0, 0.0, 32.237]], "elements": ["O", "O", "O", "O", "Al", "Al", "Al", "Al", "Li", "Li", "Li", "Li", "O", "O", "O", "O", "O", "O", "O", "O", "Li", "Li", "Li", "Li", "Al", "Al", "Al", "Al", "O", "O", "O", "O", "O", "O", "O", "O", "Al", "Al", "Al", "Al", "Li", "Li", "Li", "Li", "O", "O", "O", "O", "O", "O", "O", "O", "Li", "Li", "Li", "Li", "Al", "Al", "Al", "Al", "O", "O", "O", "O", "O", "O", "O", "O", "Al", "Al", "Al", "Al", "Li", "Li", "Li", "Li", "O", "O", "O", "O", "O", "O", "O", "O", "Li", "Li", "Li", "Li", "Al", "Al", "Al", "Al", "O", "O", "O", "O", "O", "O", "O", "O", "Al", "Al", "Al", "Al", "Li", "Li", "Li", "Li", "O", "O", "O", "O", "O", "O", "O", "O", "Li", "Li", "Li", "Li", "Al", "Al", "Al", "Al", "O", "O", "O", "O", "Bi", "Bi", "Bi", "Bi", "Bi", "Bi", "Bi", "Bi", "Bi", "Bi", "Bi", "Bi", "Bi", "Bi", "Bi", "Bi", "Bi", "Bi", "Bi", "Bi", "Bi", "Bi", "Bi", "Bi", "Bi", "Bi", "Bi", "Bi", "Bi", "Bi", "Bi", "Bi", "Bi", "Bi", "Bi", "Bi", "Bi", "Bi", "Bi", "Bi", "Bi", "Bi"], "positions_angstrom": [[-1.586, 10.944, 5.5], [3.556, 4.711, 5.5], [-6.729, 4.711, 5.5], [-1.586, 4.711, 5.5], [-3.351, 7.705, 5.856], [1.791, 1.472, 5.856], [1.791, 7.705, 5.856], [6.934, 7.705, 5.856], [6.914, 4.626, 5.553], [1.772, 4.626, 5.553], [1.772, 10.859, 5.553], [-3.371, 4.626, 5.553], [-1.681, 7.628, 5.662], [-6.823, 7.628, 5.662], [3.462, 7.628, 5.662], [-1.681, 1.396, 5.662], [-4.282, 6.294, 5.994], [-9.425, 6.294, 5.994], [0.86, 6.294, 5.994], [6.003, 6.294, 5.994], [-0.928, 9.353, 5.992], [4.214, 3.12, 5.992], [4.214, 9.353, 5.992], [-0.928, 3.12, 5.992], [-0.912, 6.111, 6.153], [-6.055, 6.111, 6.153], [4.23, 6.111, 6.153], [9.373, 6.111, 6.153], [-4.086, 9.188, 6.252], [1.057, 2.955, 6.252], [1.057, 9.188, 6.252], [-4.086, 2.955, 6.252], [9.26, 6.112, 7.959], [4.117, 6.112, 7.959], [-6.168, 6.112, 7.959], [-1.026, 6.112, 7.959], [-4.287, 9.37, 8.02], [0.855, 3.137, 8.02], [0.855, 9.37, 8.02], [-4.287, 3.137, 8.02], [-4.254, 6.19, 8.099], [-9.396, 6.19, 8.099], [0.889, 6.19, 8.099], [6.032, 6.19, 8.099], [-0.87, 9.458, 8.186], [4.273, 3.225, 8.186], [4.273, 9.458, 8.186], [-0.87, 3.225, 8.186], [6.861, 4.545, 8.563], [1.718, 4.545, 8.563], [1.718, 10.778, 8.563], [-3.424, 4.545, 8.563], [-1.612, 7.791, 8.671], [-6.755, 7.791, 8.671], [3.53, 7.791, 8.671], [-1.612, 1.558, 8.671], [-1.671, 10.908, 8.729], [3.472, 4.675, 8.729], [-6.813, 4.675, 8.729], [-1.671, 4.675, 8.729], [-3.638, 7.921, 8.777], [1.504, 1.688, 8.777], [1.504, 7.921, 8.777], [6.647, 7.921, 8.777], [-1.514, 11.066, 10.494], [3.626, 4.831, 10.494], [-6.657, 4.831, 10.493], [-1.516, 4.83, 10.493], [-3.455, 7.846, 10.54], [1.688, 1.615, 10.54], [1.685, 7.849, 10.54], [6.827, 7.849, 10.54], [6.788, 4.658, 10.612], [1.644, 4.66, 10.614], [1.646, 10.894, 10.612], [-3.498, 4.662, 10.615], [-1.714, 7.675, 10.671], [-6.858, 7.673, 10.673], [3.425, 7.677, 10.676], [-1.718, 1.441, 10.679], [-4.25, 6.386, 11.222], [-9.394, 6.385, 11.218], [0.89, 6.387, 11.215], [6.03, 6.384, 11.21], [-0.993, 9.372, 11.359], [4.152, 3.137, 11.356], [4.142, 9.374, 11.369], [-0.996, 3.14, 11.366], [-0.936, 6.256, 11.296], [-6.075, 6.255, 11.301], [4.204, 6.257, 11.299], [9.351, 6.256, 11.304], [-4.086, 9.264, 11.299], [1.048, 3.031, 11.296], [1.055, 9.267, 11.3], [-4.097, 3.033, 11.296], [9.426, 6.21, 13.071], [4.279, 6.216, 13.065], [-6.01, 6.207, 13.065], [-0.869, 6.212, 13.06], [-4.261, 9.344, 13.102], [0.884, 3.116, 13.1], [0.884, 9.348, 13.102], [-4.258, 3.118, 13.098], [-6.814, 7.829, 13.745], [-1.673, 1.59, 13.748], [-1.684, 7.827, 13.736], [3.461, 7.823, 13.749], [-0.828, 9.353, 13.284], [4.313, 3.12, 13.276], [4.317, 9.351, 13.302], [-0.827, 3.118, 13.294], [6.732, 4.702, 13.519], [1.588, 4.702, 13.519], [1.593, 10.934, 13.534], [-3.551, 4.698, 13.53], [-1.688, 10.866, 13.728], [3.45, 4.632, 13.718], [-6.828, 4.635, 13.761], [-1.689, 4.634, 13.751], [6.057, 6.251, 13.126], [0.908, 6.253, 13.139], [-9.365, 6.254, 13.14], [-4.231, 6.253, 13.152], [-3.56, 7.784, 13.643], [1.596, 1.552, 13.624], [1.582, 7.78, 13.634], [6.736, 7.778, 13.614], [0.287, 13.726, 16.73], [6.16, 8.41, 16.75], [4.718, 12.842, 16.767], [13.54, 11.067, 16.794], [9.115, 11.96, 16.792], [7.657, 16.385, 16.77], [1.757, 9.286, 16.739], [2.23, 11.93, 18.328], [-2.181, 12.824, 18.332], [6.643, 11.045, 18.363], [5.191, 15.487, 18.351], [11.055, 10.134, 18.328], [9.606, 14.609, 18.372], [3.7, 7.5, 18.354], [-0.258, 10.941, 20.754], [5.62, 5.598, 20.754], [4.151, 10.05, 20.754], [2.681, 14.502, 20.754], [8.559, 9.16, 20.754], [7.089, 13.612, 20.754], [11.497, 12.722, 20.754], [0.232, 13.612, 22.367], [6.11, 8.269, 22.367], [4.64, 12.722, 22.367], [13.456, 10.941, 22.367], [9.048, 11.831, 22.367], [7.579, 16.283, 22.367], [1.702, 9.16, 22.367], [2.191, 11.831, 24.765], [-2.217, 12.722, 24.765], [6.6, 10.941, 24.765], [5.13, 15.393, 24.765], [11.008, 10.05, 24.765], [9.538, 14.502, 24.765], [3.661, 7.379, 24.765], [-0.258, 10.941, 26.378], [5.62, 5.598, 26.378], [4.151, 10.05, 26.378], [2.681, 14.502, 26.378], [8.559, 9.16, 26.378], [7.089, 13.612, 26.378], [11.497, 12.722, 26.378]]}, "notes_on_the_results": {"warnings": ["The face's reconstructions come from short searches, so the film or the bare face may prefer yet another.", "The film lies far from the ceramic, and its relaxation tested each atom's force but not the net pull on the film. So it may lie a little high, which would make the work to part a little low."], "why_null": "given_back_as_sides_relax_J_per_m2 wasn't calculated for the slabs that give the work to part. Values of first_layer_above_highest_ceramic_atom_angstrom and first_layer_to_nearest_ceramic_atom that aren't known to be sound are left out."}, "run_times": ["search of a film's placings with PET-MAD (170 atoms): 76 s on 16 vCPUs (AMD EPYC).", "r²SCAN+rVV10 relaxation of a slab, 5 runs (42 to 170 atoms): 38 to 1,043 s each on 16 vCPUs (AMD EPYC).", "r²SCAN+rVV10 single point of a bare slab, 2 runs (128 atoms): 114 to 123 s each on 16 vCPUs (Intel Xeon).", "r²SCAN+rVV10 single point of a bare film in the DFT code, 2 runs (42 atoms): 41 to 45 s each on 16 vCPUs (AMD EPYC).", "r²SCAN+rVV10 single point of a joined cell (170 atoms): 72 s on 32 vCPUs (AMD EPYC).", "r²SCAN+rVV10 single point of a crystal (16 atoms): 6 s on 16 vCPUs (Intel Xeon).", "HSE06 single point of a crystal (16 atoms): 14 s on 16 vCPUs (Intel Xeon).", "search of a film's placings with PET-MAD (170 atoms): 159 s on 16 vCPUs (AMD EPYC).", "r²SCAN+rVV10 relaxation of a joined cell (170 atoms): 568 s on 16 vCPUs (Intel Xeon).", "r²SCAN+rVV10 relaxation of a bare slab, 2 runs (128 atoms): 254 to 305 s each on 16 vCPUs (Intel Xeon).", "r²SCAN+rVV10 relaxation of a bare film in the DFT code, 2 runs (42 atoms): 133 to 139 s each on 16 vCPUs (AMD EPYC).", "r²SCAN+rVV10 single point of a joined cell (170 atoms): 131 s on 16 vCPUs (AMD EPYC)."]}